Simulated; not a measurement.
{"formula": "W2CrAl", "space_group": "Immm", "property": "plasma frequency and Fermi velocity", "method": {"name": "r²SCAN", "program": "The DFT code and BoltzTraP2 26.3.1", "known_error": "In our tests on 28 metals, its plasma frequencies missed the measured ones by 13% in the median and were mostly too high, most of all in the magnets Fe and FeSn, at 1.7 and 2.6 times the measured."}, "notes": ["BoltzTraP2 interpolated the bands from 1977 irreducible k-points. The sums over the Fermi surface are at 300 K, without spin–orbit coupling. The plasma frequency is Drude's, unscreened. All electrons are taken to have one mean free path λ, which isn't calculated. Correlations that make electrons heavier are left out.", "These are the figures of the magnetic order that is given, and can change much with that order.", "The remaining notes are on the crystal's structure and ground state.", "r²SCAN puts the magnetic metals Cr, Fe and Co too low in energy beside many of their compounds, so one that has been made can seem unstable, most of all where that element is among its competing phases.", "r²SCAN can give a metal moments that are too large, or that the real one lacks, and can choose the wrong order."], "structure": {"cell": {"a": 3.144, "b": 4.322, "c": 8.655}, "sites": [["W", "4i", 0, 0, 0.2412], ["Cr", "2b", 0, 0.5, 0.5], ["Al", "2d", 0.5, 0, 0.5]], "relaxed_in": "r²SCAN", "starting_structure": "a calculated one from the Alexandria database"}, "values": {"plasma_frequency_eV": 2.5, "rms_fermi_velocity_1e5_m_per_s": 3.63, "resistivity_times_mean_free_path_1e-16_ohm_m2": 31.0, "lowest_plasma_frequency_eV": 2.06, "highest_plasma_frequency_eV": 2.95, "resistivity_times_mean_free_path_along_best_axis_1e-16_ohm_m2": 23.8, "resistivity_times_mean_free_path_along_worst_axis_1e-16_ohm_m2": 43.3}, "ground_state": {"method": "r²SCAN", "program": "dft", "energy_above_hull_meV_per_atom": 104, "magnetic_order": "antiferromagnetic"}, "notes_on_the_results": {"notes": ["The plasma frequency is 2.95 eV along a, 2.39 along b and 2.06 along c, with a root mean square of 2.50. On their own k-mesh, these sums have 0.27 states per eV and atom at the Fermi level.", "The resistivity times λ is 23.8 × 10⁻¹⁶ Ω m² along a, 31.4 along b and 43.3 along c, with a harmonic mean of 31.0."]}, "run_times": {"this_property": ["r²SCAN single point with band energies, 9 runs (8 atoms, 704 k-points, spin-polarised): from 21 s (bands at 120 k-points) to 41 s (bands at 659 k-points) on 16 vCPUs (Intel Xeon), summing to 4.5 min.", "BoltzTraP2, band interpolation and Boltzmann transport, 4 runs (8 atoms): from 4 s (14 bands, 288 irreducible k-points) to 28 s (14 bands, 1,977 irreducible k-points) on 4 vCPUs, summing to 49 s.", "Together these used 75 vCPU-minutes."]}}